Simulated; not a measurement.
{"formula": "LaAu4Sn6", "space_group": "I-42m", "property": "Mössbauer parameters", "of": {"nucleus": "119Sn"}, "method": {"name": "r²SCAN", "program": "dft", "known_error": "In our tests its isomer shifts missed 27 measured ones by 0.12 mm/s on average, and its splittings were typically a quarter off, and too large for tin(II)."}, "notes": ["The parameters are for atoms at rest. Velocities are for the γ ray of 23.87 keV. The splitting has the sign of eQVzz, for the excited level's tabulated quadrupole moment Q of −132 mb (Stone, IAEA, INDC(NDS)-0833, 2021). A site's number counts its element's sites in the structure's order.", "The isomer shift is against CaSnO₃ or SnO₂, from the density at the nucleus by a straight line that is fitted to the measured shifts of 27 sites. How well it ranks similar crystals hasn't been tested.", "Spin–orbit coupling is left out, which can move the gradients at and beside Au and Sn. In our tests it moved some heavy elements' by next to nothing, and Bi's in Bi₂Se₃ by over half.", "The remaining notes are on the crystal's structure and ground state.", "r²SCAN puts grey tin, the reference for Sn, about 0.1 eV per atom too far below white tin, the metal (against the real difference in Mehl et al., arXiv:2010.07168). So a metal's formation energy can be about 0.1 eV too high for each Sn atom, as our fit to measured intermetallics also finds, with a wide scatter. That changes its energy above the hull only where elemental Sn is a competing phase."], "values": {"sites": {"Sn1": {"isomer_shift_mm_per_s": 2.53, "quadrupole_splitting_mm_per_s": 0.92, "Vzz_1e21_V_per_m2": -11.0, "asymmetry": 0.27, "Vzz_axis": "at right angles to c"}, "Sn2": {"isomer_shift_mm_per_s": 2.23, "quadrupole_splitting_mm_per_s": 0.56, "Vzz_1e21_V_per_m2": -6.27, "asymmetry": 0.73, "Vzz_axis": "along c"}}, "mean_isomer_shift_mm_per_s": 2.33}, "structure": {"cell": {"a": 7.586, "c": 9.855}, "sites": [["La", "2a", 0, 0, 0], ["Au", "8i", 0.2248, 0.2248, 0.3971], ["Sn", "4c", 0, 0.5, 0], ["Sn", "8i", 0.1417, 0.1417, 0.6668]], "relaxed_in": "r²SCAN", "starting_structure": "a calculated one from the Alexandria database"}, "ground_state": {"method": "r²SCAN", "program": "dft", "energy_above_hull_meV_per_atom": 85, "magnetic_order": "none"}, "notes_on_the_results": {"notes": ["By Löwdin's projections, Sn1's valence shell holds 1.68 s and 2.60 p electrons, of which the p orbital along the axis of Vzz holds 0.98 electrons, and the two across it 0.81 each on average; Sn2's valence shell holds 1.59 s and 2.71 p electrons, of which the p orbital along the axis of Vzz holds 0.95 electrons, and the two across it 0.88 each on average. These counts move charge from anions to cations, so they compare only between sites with like neighbours, and to about 0.03 electron. In our tests an imbalance of under 0.2 electron followed the gradient poorly. In a few test crystals an s electron was worth about +3.6 mm/s of shift, and a p electron −0.4."]}, "run_times": {"this_property": ["r²SCAN single point with electric field gradients (11 atoms, 9×9×9 k-mesh): 12 s on 16 vCPUs (AMD EPYC).", "r²SCAN single point with electric field gradients (11 atoms, 7×7×7 k-mesh): 63 s on 4 vCPUs (Intel Xeon).", "r²SCAN single point (11 atoms, 7×7×7 k-mesh): 84 s on 4 vCPUs (Intel Xeon).", "Together these used 13 vCPU-minutes."]}}